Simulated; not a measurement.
{"fragment": "ZrI2", "formula": "ZrI2", "face": "ZrSi₂(021)", "about": "Part of a network of reactions for the thermal atomic layer deposition of ZrSi2 on itself. The slab was cut from the crystal at rev-vdW-DF2's lattice (a = 3.698, b = 14.789, c = 3.674 Å), and is 8.9 Å thick, with its lowest 56% of atoms held and Si outermost. In rev-vdW-DF2 it had the lowest surface energy, by only 2.8%, of 36 endings of 9 low-index faces that aren't polar, each in its smallest cell, at chemical potentials midway between those of the film's equilibria with its two neighbouring solids. In rev-vdW-DF2's tests of this slab with Cl, CO and an adatom, a finer k-mesh than the energies' moved an energy of adsorption by up to 0.02 eV (1.3%), a wider cell (where the site was the same) by 0.03 eV (2.3%), and more held layers by 0.10 eV (7.1%), where the percentages are of those energies' mean size. By rev-vdW-DF2's static energies this ending would take up more Si even at the film's Si-poor limit, so a lone fragment here binds to a face that would probably be partly covered.", "method": "Plane-wave PAW DFT. rev-vdW-DF2 made the structures and vibrations, from starts that learned potentials proposed, and r²SCAN+rVV10, optB88-vdW and RPBE are single points on those structures. optB88-vdW is close kin to rev-vdW-DF2, so their agreement shows little, and RPBE has no dispersion, so it binds large fragments too weakly. A star marks what is adsorbed. Each fragment is alone in its cell on a clean face, where a film that grows is crowded and rough. Energies are electronic, with no zero-point energy unless they say so. The slab is Zr18Si36, with its lowest 30 atoms held, in a cell of 0.92 nm² by 25 Å, with a dipole correction. Its k-mesh is 2×2 shifted for structures and 3×3 for energies, which are extrapolated from a Gaussian smearing of 0.2 eV. Each energy had a search for lower electronic states. rev-vdW-DF2's also tested for a magnet, and the other methods have spin only where it found one. Free molecules and solids were relaxed in rev-vdW-DF2 too, in cells and meshes of their own, and each method has one cutoff for them and the slab. Atoms count as bonded within 1.22 times the sum of their covalent radii plus 0.1 Å, and hollows of different stacking aren't told apart. Wavenumbers are with the slab held still, so by the reduced mass the stretch of a bond to one of its atoms is too low, by up to about half where that atom is much the lighter.", "search": "The learned potential PET-MAD relaxed 112 starts, which were made by docking it at random sites. It then tried 64 changes to the lowest. Another learned potential relaxed 144 more starts. DFT relaxed 3 of the proposed structures.", "known_errors": ["Against 9 binding energies of H, O and small molecules on Ru, Rh and Ir, derived from measurements, the mean absolute error was 0.33 eV (29% of the mean size) in rev-vdW-DF2, 0.49 (43%) in r²SCAN+rVV10, 0.33 (29%) in optB88-vdW and 0.29 (25%) in RPBE. In rev-vdW-DF2, all of them were too strong. RPBE's error is mostly that of NH₃ and two alkanes, which it binds too weakly or not at all. In rev-vdW-DF2, 7 differences between them of over 0.2 eV (0.61 on average) were 25% off, and 100% had the right sign. So rev-vdW-DF2 missed our pass mark (0.2 eV and 25%, with differences under 50% off and 85% right in sign). Trends between faces are barely tested. No measured case had a halogen, a precursor or a large ligand, or was on Mo or a compound.", "In all 26 whole reactions that were checked against tabulated enthalpies (of metal halides, carbonyls and RuO₄), all four methods put the way from the gaseous precursor to the film too far uphill, by a mean 1.6 to 1.9 eV a molecule (47% to 57% of the mean size). Their spread doesn't show this error, and how it's shared among the steps is unknown.", "A random 75 early fragments were searched again, about three times as hard and from another seed. In rev-vdW-DF2 that found a state over 0.1 eV lower (3% of a mean formation energy) in 6 of them, by at most 0.8 eV. The larger ones among them had had about 50 to 65 starts on PET-MAD, where later ones have 112."], "first_starts_that_became_something_else_on_PET-MAD": {"ZrI* + I*": 1}, "formation_energy_eV": {"reaction": "Zr(solid) + 2 HI(g) → ZrI2* + H2(g)", "rev-vdW-DF2": -4.7, "r²SCAN+rVV10": -4.98, "optB88-vdW": -4.74, "RPBE": -3.78, "range": "1.20 eV, 26% of their mean size (0.28 eV without RPBE)", "signs": "agree"}, "in_rev-vdW-DF2": {"bonded": "Zr to 3 Si and 3 Zr; I to 1 Zr (×2)", "bonds_to_the_slab_Å": {"Zr1–Si(s)": [2.56, 2.65, 2.83], "Zr1–Zr(s)": [3.2, 3.34, 3.52], "I2–Zr(s)": [3.49], "I3–Zr(s)": [3.23]}, "own_bonds_Å": {"Zr1–I2": 2.79, "Zr1–I3": 2.83}, "bader_charge_e": 0.38, "bader_charges_e": {"Zr1": 1.36, "I2": -0.51, "I3": -0.47}, "work_function_eV": {"clean": 4.95, "with_it": 4.83}, "d_band_centre_of_the_bonded_atoms_when_clean_eV": 1.3, "largest_move_of_a_slab_atom_Å": 0.24, "wavenumbers_cm-1": "27 41 51 61 71 95 169 182 213", "poses_and_their_eV_above_it_on_the_structures_mesh": [["Zr to 3 Si and 3 Zr; I to 1 Zr", 0.0], ["Zr to 3 Si and 3 Zr; I to 1 Zr (×2)", 0.0]], "structure_Å": "Zr1 0.00 0.00 0.86; I2 -2.27 -0.45 2.42; I3 2.17 -1.37 2.06; Si(s) 0.15 0.01 -1.96; Zr(s) 2.45 -1.53 -1.15; Zr(s) -2.52 -0.48 -1.06; Zr(s) -0.41 2.65 -1.13; Si(s) 1.95 1.28 -0.41; Si(s) -0.27 -2.16 -0.48"}, "run_times": ["a search for a fragment's poses with the learned potential PET-MAD (57 atoms): 291 s on 16 vCPUs (AMD EPYC).", "relaxations with a learned potential, and not DFT (57 atoms): 25 s on one shared H100.", "rev-vdW-DF2 relaxation of a slab, 4 runs (54 to 57 atoms): 18 to 91 s each on 16 vCPUs (AMD EPYC).", "rev-vdW-DF2 single point on a slab, with a search for lower electronic states, 4 runs (54 to 57 atoms): 11 to 401 s each on 16 vCPUs (AMD EPYC, Intel Xeon).", "r²SCAN+rVV10 single point on a slab, with a search for lower electronic states, 2 runs (54 to 57 atoms): 104 to 105 s each on 16 vCPUs (AMD EPYC, Intel Xeon).", "optB88-vdW single point on a slab, with a search for lower electronic states, 2 runs (54 to 57 atoms): 49 to 50 s each on 16 vCPUs (Intel Xeon).", "RPBE single point on a slab, with a search for lower electronic states, 2 runs (54 to 57 atoms): 16 to 22 s each on 16 vCPUs (AMD EPYC).", "rev-vdW-DF2 force constants of an adsorbate by finite differences in the DFT code (57 atoms): 126 s on 16 vCPUs (AMD EPYC)."]}